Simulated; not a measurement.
{"formula": "Ca6FeN5", "space_group": "P6_3/mcm", "property": "a calculation that gave no result", "of": {"calculation": "the electrons' response", "settings": {"functional": "hse06"}}, "method": {"name": "the electrons' response in HSE06, for the crystal as relaxed in r²SCAN", "program": "dft"}, "notes": ["The remaining notes are on the crystal's structure and ground state.", "r²SCAN can choose the wrong magnetic order, or give one to a crystal that really has none."], "caution": "The crystal's structure or ground state is in some doubt; see the notes after the results.", "structure": {"cell": {"a": 6.211, "c": 12.182}, "sites": [["Ca", "12k", 0.3994, 0, 0.1207], ["Fe", "2a", 0, 0, 0.25], ["N", "4d", "1/3", "2/3", 0], ["N", "6g", 0.7122, 0, 0.25]], "relaxed_in": "r²SCAN", "starting_structure": "a calculated one from the Materials Project"}, "ground_state": {"method": "r²SCAN", "program": "dft", "energy_above_hull_meV_per_atom": 0, "magnetic_order": "antiferromagnetic"}, "notes_on_the_results": {"notes": ["It was stopped before it finished.", "The remaining notes are on the crystal's structure and ground state.", "A distortion to a lower symmetry shifts atoms by up to 0.10 Å, which is averaged out in the structure that is given.", "Without a U, the gap in r²SCAN of a compound with moments on an open d shell can be several times too narrow."]}, "run_times": {"this_calculation": ["HSE06 single point (48 atoms, 12 k-points, spin-polarised): 5.9 min on 16 vCPUs (AMD EPYC).", "HSE06 DFPT permittivity and Born charges with their ground state, unfinished (48 atoms, 12 k-points, spin-polarised): 10 h on 32 vCPUs (AMD EPYC).", "Together these used 322 vCPU-hours."]}}